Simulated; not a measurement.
{"formula": "Fe2Se", "space_group": "Cmcm", "property": "band gap", "method": {"name": "HSE06, without phonons or spin–orbit coupling", "program": "dft", "known_error": "In our tests HSE06 left no gap in two magnets that are measured to have one of about 1 eV or more."}, "notes": ["The calculation keeps the crystal's symmetry, so it could miss a gap that needs orbitals or charges to order, or atoms to pair.", "The remaining notes are on the crystal's structure and ground state.", "r²SCAN+rVV10 can give a metal moments that are too large, or that the real one lacks, and can choose the wrong order.", "r²SCAN puts the magnetic metals Cr, Fe and Co too low in energy beside many of their compounds, so this crystal's energy above the hull may be too high."], "caution": "The crystal's structure or ground state is in some doubt; see the notes after the results.", "structure": {"cell": {"a": 3.867, "b": 16.202, "c": 3.213}, "sites": [["Fe", "4c", 0, 0.0654, 0.25], ["Fe", "4c", 0, 0.4427, 0.25], ["Se", "4c", 0, 0.6666, 0.25]], "relaxed_in": "r²SCAN+rVV10", "starting_structure": "a calculated one from the Alexandria database"}, "values": {"band_gap_eV": 0.0}, "ground_state": {"method": "r²SCAN+rVV10", "program": "dft", "energy_above_hull_meV_per_atom": 123, "band_gap_eV": 0.0, "magnetic_order": "antiferromagnetic", "kind_of_order_is_decided_in_this_method": false}, "notes_on_the_results": {"notes": ["The remaining notes are on the crystal's structure and ground state.", "The magnetic order is undecided, since the lowest states are too close to rank with confidence."]}, "run_times": {"this_property": ["HSE06 single point with band energies, 2 runs (12 atoms, 98 k-points, bands at 16 k-points, spin-polarised): 1.7 to 2.5 min each on 16 vCPUs (AMD EPYC).", "PBEsol+U single point, 4 runs (12 atoms, 18 k-points, spin-polarised): 7 to 14 s each on 4 vCPUs (AMD EPYC), summing to 41 s.", "PBEsol+U search for the lowest filling of the orbitals (12 atoms, 18 k-points, spin-polarised, light settings): 3.0 min on 4 vCPUs (AMD EPYC).", "Together these used 82 vCPU-minutes."]}}